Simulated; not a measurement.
{"formula": "NaAg5Cl12", "space_group": "P-1", "property": "orbital make-up of the electronic states", "method": {"name": "r²SCAN+rVV10, with Löwdin's projections of the states", "program": "our DFT code", "known_error": "In our tests on 61 crystals, our DFT code and VASP agreed within 0.05 eV on a centre and 1 point on a share nine times in ten, but another choice of orbitals often changes a share by 10 to 60% of itself, and typically moves a centre by 0.1 eV, or by 0.3 for an early metal's d and 0.7 for a metal's p."}, "notes": ["Our DFT code projects the states on free atoms' orbitals, made orthogonal by Löwdin's method, and our own script averages over energy, so counts and shares are approximate.", "A shell's centre is the mean energy of the middle 80% of its filled states, over all its element's atoms, and its marks are the means around their 10% and 90% points. Its count includes its share of the bonds, so a formally empty shell has one too.", "Energies are from the valence-band top, and states are counted down to −12 eV, or −17 for Cl 3p. A shell may have gaps between its marks, so its centre is a mean and needn't be a level. Weight in a distant band can pull a mark far out, and the centre too.", "The shares of the highest filled and the lowest empty state are means over any states that are degenerate with them. Those within 0.3 eV can differ, since a flatter band nearby can outweigh that state.", "The rest of the states lies in shells that aren't named, such as most elements' outer s, or in no orbital, as between the atoms. Most metals' empty p shells aren't projected on, so their neighbours' counts and shares take in part of that weight.", "The remaining notes are on the crystal's structure and ground state.", "Without a U, the gap in r²SCAN+rVV10 of a compound with moments on an open d shell can be several times too narrow.", "r²SCAN+rVV10 can choose the wrong magnetic order, or give one to a crystal that really has none."], "caution": "The crystal's structure or ground state is in some doubt; see the notes after the results.", "values": {"filled_shells": {"Ag 4d": {"electrons_per_atom": 9.5, "centre_eV": -3.53, "lower_mark_eV": -5.1, "upper_mark_eV": -1.5}, "Cl 3p": {"electrons_per_atom": 5.4, "centre_eV": -2.41, "lower_mark_eV": -4.7, "upper_mark_eV": -0.8}}, "shares_within_0.3_eV_of_the_valence_band_top_percent": {"Cl 3p": 71, "Ag 4d": 28, "the rest": 2}, "shares_within_0.3_eV_of_the_conduction_band_bottom_percent": {"Cl 3p": 67, "Ag 4d": 31, "the rest": 2}, "shares_of_the_highest_filled_state_percent": {"Cl 3p": 71, "Ag 4d": 27, "the rest": 2}, "shares_of_the_lowest_empty_state_percent": {"Cl 3p": 70, "Ag 4d": 29, "the rest": 1}}, "structure": {"cell": {"a": 6.488, "b": 6.478, "c": 11.474, "alpha": 84.67, "beta": 79.44, "gamma": 66.66}, "sites": [["Na", "1a", 0, 0, 0], ["Ag", "1f", 0.5, 0, 0.5], ["Ag", "2i", 0.1653, 0.6691, 0.5044], ["Ag", "2i", 0.3315, 0.3318, 1], ["Cl", "2i", 0.0956, 0.3228, 0.8679], ["Cl", "2i", 0.1665, 0.3846, 0.3753], ["Cl", "2i", 0.1688, 0.955, 0.6299], ["Cl", "2i", 0.2754, 0.0495, 0.1316], ["Cl", "2i", 0.4102, 0.6312, 0.882], ["Cl", "2i", 0.4899, 0.7149, 0.375]], "relaxed_in": "r²SCAN+rVV10", "starting_structure": "a calculated one from the Alexandria database"}, "ground_state": {"method": "r²SCAN+rVV10", "program": "our DFT code", "energy_above_hull_meV_per_atom": 29, "magnetic_order": "antiferromagnetic", "kind_of_order_is_decided_in_this_method": false}, "notes_on_the_results": {"notes": ["The remaining notes are on the crystal's structure and ground state.", "The magnetic order is undecided, since the lowest states are too close to rank with confidence.", "The gap depends on the order: in r²SCAN+rVV10 and on the same k-points, another state, with a net moment of 2.0 μB per formula unit, has no gap."]}, "run_times": {"this_property": ["Our DFT code, r²SCAN+rVV10 single point with density of states (36 atoms, 45 k-points, 270-point k-mesh for the density of states, spin-polarised): 5.1 min on 16 vCPUs (Intel Xeon)."]}}